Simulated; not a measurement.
{"material": "amorphous In₅₅Hf₂₉Sn₁₆ oxide", "family": "amorphous oxide semiconductors", "design": {"base": "In", "second": "Sn", "second_percent": 16, "third": "Hf", "third_percent": 29, "fourth": null, "fourth_percent": 0}, "nominal_atomic_percent": {"Hf": 10.64, "In": 20.18, "O": 63.3, "Sn": 5.87}, "method": "One cell of this glass, which learned potentials quenched from the melt and DFT then relaxed. One cell's values scatter about the glass's. Springs kept the hot anions from pairing. So fast a quench leaves more disorder than a real glass has, and the composition may really crystallise or unmix. VASP then calculated the cells in r²SCAN+rVV10 at one k-point, without spin. A cell counts as relaxed if no force is over 0.15 eV/Å. A learned potential proposes how the ions follow a strain or a field, and directions in which it slides are pinned. That can leave one cell's modulus a fifth too high. The moduli are Voigt's averages, an upper bound. Neighbours are counted within 1.32 times the cation's usual distance to its three nearest anions, and their means are over the cations. The mean bond length averages each kind of bond's median. The formation energy is from the elements' crystals and molecules, whose runs had their own cutoff and k-meshes, with no correction. The electrons' responses are plain r²SCAN's. ε∞ is from our DFT code, by perturbation theory on a 3×3×3 mesh, with the cells as VASP had relaxed them. The ions' part of κ is VASP's, with Born charges from a finite field at one k-point. The spectrum is VASP's, of independent electrons on a 3×3×3 mesh, with the empty bands raised by HSE06's shift. Tauc's line is fitted where α is 30,000 to 200,000 per cm, and no gap is given where it ends well below the cells' lowest transitions. The index is at 633 nm, from our DFT code's ε∞, with that spectrum's dispersion.", "check_against_measurements": {"summary": "Against measurements on dense films and bulk glasses of oxides and oxynitrides, this method's mean error, and its root-mean-square error in a change, were: density 1% low and 5% (45 cases); Young's modulus 18% low and 21% (29 cases); index 1% high and 3% (34 cases); dielectric constant κ 3% low and 37% (76 cases); Tauc gap 13% low and 23% (31 cases, and 1 with no value). Over amorphous materials of all sorts, they were 1% high and 2% for 50 bond lengths, and 1% high and 13% for 53 coordination numbers. No formation energy or thermal conductivity was compared. Those cases had ε∞ from VASP's finite field at one k-point, so the index and κ with our DFT code's ε∞ haven't been compared with measurements.", "properties": {"density": {"bar": "met", "least_change_taken_as_resolved": "12%"}, "Young's modulus": {"bar": "missed, with an error in a change of 21% (23% among films), against a bar of 11% and 64% for predicting no change", "least_change_taken_as_resolved": "26%"}, "refractive index": {"bar": "missed, with an error in a change of 4.1% among films, against a bar of 3.5% and 19% for predicting no change", "least_change_taken_as_resolved": "7%"}, "dielectric constant κ": {"bar": "missed, with an error in a change of 37% (45% among films), against a bar of 15% and 90% for predicting no change", "least_change_taken_as_resolved": "57%"}, "mean bond length": {"bar": "missed, with an error in a change of 2.7% among films, against a bar of 2% and 22% for predicting no change", "least_change_taken_as_resolved": "4%"}, "mean coordination number": {"bar": "missed, with an error in a change of 13% (15% among films), against a bar of 10% and 69% for predicting no change", "least_change_taken_as_resolved": "17%"}}}, "atoms_in_the_cell": {"Hf": 10, "In": 20, "O": 62, "Sn": 6}, "density_g_per_cm3": 7.246, "youngs_modulus_gpa": 108.457, "mean_coordination": 5.639, "mean_bond_length_angstrom": 2.107, "formation_energy_ev_per_atom": -2.341, "static_dielectric_constant": 14.135, "refractive_index": 2.076, "bulk_modulus_gpa": 102.175, "shear_modulus_gpa": 40.986, "electronic_dielectric_constant": 4.145, "hse06_gap_between_levels_at_gamma_ev": 3.162, "failures": [], "structure_from_the_learned_potential": {"cubic_cell_side_angstrom": 10.996, "positions_angstrom": {"Hf": [[8.706, 5.441, 3.072], [4.31, 0.634, 3.98], [3.389, 2.049, 6.974], [4.811, 5.819, 3.847], [10.398, 4.043, 6.087], [4.56, 6.354, 9.823], [7.075, 9.303, 10.498], [3.143, 5.877, 6.64], [6.576, 0.8, 7.441], [5.671, 8.685, 5.81]], "In": [[1.377, 7.384, 9.908], [9.59, 9.303, 8.503], [7.167, 8.33, 2.578], [8.409, 6.478, 10.381], [2.363, 0.506, 1.098], [8.834, 8.483, 5.36], [1.294, 4.124, 8.871], [1.11, 5.693, 3.557], [10.544, 4.081, 0.643], [10.697, 10.401, 3.362], [6.576, 2.851, 4.801], [3.121, 3.664, 1.099], [7.773, 1.858, 2.107], [6.232, 4.771, 0.995], [1.126, 9.194, 6.69], [5.362, 2.202, 10.175], [1.346, 0.275, 8.951], [4.051, 8.722, 1.046], [6.751, 5.673, 7.046], [10.419, 7.764, 1.575]], "O": [[2.201, 7.637, 5.833], [5.992, 9.413, 1.265], [2.685, 1.465, 5.155], [0.729, 0.937, 10.742], [7.27, 7.505, 6.331], [3.089, 7.149, 0.064], [0.734, 9.089, 8.962], [6.759, 6.241, 3.025], [8.369, 5.071, 1.038], [10.524, 6.959, 10.623], [6.146, 6.625, 0.064], [1.502, 4.32, 10.922], [4.648, 7.014, 5.539], [6.046, 1.4, 3.347], [0.074, 9.713, 1.399], [10.233, 5.226, 4.525], [4.603, 4.402, 10.463], [9.107, 7.602, 3.444], [7.394, 5.137, 9.086], [3.103, 10.127, 10.593], [8.568, 4.568, 6.776], [1.388, 3.832, 2.613], [0.626, 1.031, 2.449], [9.449, 10.491, 4.942], [1.012, 4.812, 6.851], [6.933, 9.25, 4.406], [7.034, 2.358, 8.699], [3.656, 3.93, 6.934], [1.266, 9.92, 4.661], [8.289, 10.704, 7.462], [8.054, 3.553, 3.414], [0.014, 10.913, 7.37], [3.25, 10.148, 2.498], [10.521, 5.657, 2.055], [10.23, 8.207, 6.814], [9.968, 2.503, 7.567], [6.144, 10.986, 9.777], [5.133, 8.488, 9.72], [2.915, 5.318, 4.587], [5.179, 1.425, 5.853], [4.885, 6.191, 7.865], [4.629, 1.31, 8.393], [9.461, 2.308, 0.775], [4.125, 7.564, 2.944], [1.845, 2.222, 8.247], [10.849, 2.31, 5.061], [3.213, 1.84, 2.717], [4.18, 9.782, 4.859], [1.241, 7.634, 2.911], [7.793, 1.758, 6.032], [4.574, 4.557, 2.305], [2.447, 6.074, 8.663], [3.487, 1.92, 0.043], [5.602, 9.958, 7.331], [10.161, 4.34, 9.547], [2.811, 10.469, 7.676], [5.917, 4.714, 5.272], [6.555, 2.748, 0.729], [7.979, 8.107, 9.14], [8.366, 8.172, 0.865], [8.809, 0.057, 2.187], [8.904, 10.433, 10.228]], "Sn": [[1.464, 2.226, 3.769], [2.68, 8.637, 3.982], [4.359, 10.2, 8.982], [9.605, 0.887, 6.359], [10.026, 0.35, 0.593], [8.58, 3.578, 8.609]]}}, "structure_relaxed_by_dft": {"cubic_cell_side_angstrom": 10.986, "positions_angstrom": {"Hf": [[8.691, 5.436, 3.074], [4.296, 0.628, 3.966], [3.387, 2.05, 6.959], [4.821, 5.806, 3.845], [10.391, 4.053, 6.105], [4.546, 6.363, 9.808], [7.055, 9.252, 10.471], [3.14, 5.877, 6.636], [6.572, 0.776, 7.443], [5.662, 8.671, 5.801]], "In": [[1.395, 7.424, 9.902], [9.578, 9.28, 8.487], [7.182, 8.34, 2.57], [8.44, 6.452, 10.366], [2.344, 0.495, 1.088], [8.824, 8.495, 5.353], [1.305, 4.141, 8.877], [1.111, 5.689, 3.573], [10.551, 4.059, 0.667], [10.684, 10.362, 3.343], [6.566, 2.845, 4.806], [3.126, 3.644, 1.103], [7.753, 1.843, 2.101], [6.23, 4.776, 0.977], [1.127, 9.202, 6.668], [5.352, 2.214, 10.155], [1.327, 0.299, 8.932], [4.053, 8.707, 1.064], [6.753, 5.676, 7.066], [10.417, 7.747, 1.569]], "O": [[2.197, 7.629, 5.824], [5.992, 9.408, 1.251], [2.681, 1.474, 5.145], [0.711, 0.946, 10.732], [7.268, 7.491, 6.301], [3.086, 7.141, 0.079], [0.72, 9.103, 8.956], [6.759, 6.252, 3.04], [8.358, 5.073, 1.052], [10.538, 6.939, 10.605], [6.136, 6.654, 0.07], [1.512, 4.305, 10.923], [4.639, 7.006, 5.522], [6.032, 1.389, 3.342], [0.087, 9.7, 1.371], [10.21, 5.226, 4.538], [4.601, 4.404, 10.446], [9.116, 7.604, 3.438], [7.371, 5.11, 9.113], [3.087, 10.093, 10.589], [8.562, 4.579, 6.799], [1.374, 3.828, 2.609], [0.611, 1.02, 2.454], [9.448, 10.493, 4.924], [1.024, 4.835, 6.86], [6.919, 9.258, 4.398], [7.024, 2.342, 8.697], [3.647, 3.936, 6.938], [1.272, 9.918, 4.643], [8.285, 10.672, 7.433], [8.049, 3.542, 3.416], [0.022, 10.922, 7.341], [3.259, 10.15, 2.503], [10.512, 5.647, 2.065], [10.233, 8.197, 6.791], [9.952, 2.505, 7.566], [6.149, 10.952, 9.747], [5.109, 8.469, 9.682], [2.917, 5.289, 4.587], [5.169, 1.417, 5.857], [4.883, 6.197, 7.849], [4.619, 1.3, 8.388], [9.438, 2.299, 0.768], [4.124, 7.554, 2.947], [1.841, 2.235, 8.23], [10.844, 2.324, 5.073], [3.199, 1.836, 2.705], [4.175, 9.773, 4.862], [1.248, 7.63, 2.904], [7.78, 1.751, 6.036], [4.575, 4.551, 2.298], [2.472, 6.097, 8.669], [3.483, 1.901, 0.032], [5.585, 9.938, 7.323], [10.149, 4.339, 9.559], [2.804, 10.465, 7.663], [5.915, 4.715, 5.28], [6.534, 2.742, 0.733], [7.976, 8.064, 9.113], [8.373, 8.158, 0.848], [8.783, 0.029, 2.176], [8.874, 10.42, 10.203]], "Sn": [[1.448, 2.224, 3.763], [2.68, 8.628, 3.98], [4.341, 10.198, 8.976], [9.599, 0.899, 6.339], [9.997, 0.338, 0.582], [8.568, 3.566, 8.623]]}}, "run_times": ["r²SCAN response to a field in our DFT code, 4 runs (98 to 101 atoms): 32 to 36 s each on one H100."]}